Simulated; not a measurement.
{"formula": "MgCrO4", "space_group": "C2/m", "property": "band gap under pressure", "method": {"name": "r²SCAN, from cells of slightly less and more volume with the shape and atoms relaxed, at 0 K", "program": "dft", "known_error": "In our tests of r²SCAN on nine mostly stiff crystals without moments, the gap's dE/d ln V was on average 1.0 eV from the measured one and its dE/dP 7 meV per GPa, though a soft crystal's error per GPa can be many times that."}, "notes": ["The remaining notes are on the crystal's structure and ground state.", "A real form can lie above another if it is made at high pressure or temperature. DFT can also misrank two forms, as r²SCAN puts rutile above anatase, and hcp Co above bcc.", "In a chromate or an alkali metal's vanadate, the gap in r²SCAN can be too wide, as four were by 15 to 23% in our tests."], "caution": "Some of these results are doubtful; see the notes after them.", "values": {"gap_slope_with_pressure_meV_per_GPa": -2.2, "gap_slope_with_log_volume_eV": 0.21, "least_direct_gap_slope_with_log_volume_eV": 0.21, "hydrostatic_bulk_modulus_GPa": 95.9}, "structure": {"cell": {"a": 9.92, "b": 9.125, "c": 6.743, "beta": 103.89}, "sites": [["Mg", "4g", 0, 0.1806, 0], ["Mg", "4i", 0.2043, 0, 0.3641], ["Cr", "4h", 0, 0.2551, 0.5], ["Cr", "4i", 0.2754, 0, 0.9108], ["O", "4i", 0.143, 0, 0.0373], ["O", "4i", 0.2135, 0, 0.6667], ["O", "8j", 0.0441, 0.1556, 0.3167], ["O", "8j", 0.133, 0.3533, 0.6038], ["O", "8j", 0.136, 0.3524, 0.0233]], "relaxed_in": "r²SCAN", "starting_structure": "a calculated one from the Materials Project"}, "ground_state": {"method": "r²SCAN", "program": "dft", "energy_above_hull_meV_per_atom": 14, "band_gap_eV": 2.64, "magnetic_order": "none"}, "notes_on_the_results": {"notes": ["With 2% less and more volume (steps of 0.02 in ln V), and the shape and atoms relaxed, the pressure changes by +2.01 and −1.82 GPa, which is a bulk modulus of 95.9 GPa. Each 1% of volume changes a by 0.30%, b by 0.36% and c by 0.29%, and the angles too.", "The r²SCAN gap changes by −4 meV when squeezed and by +5 meV when stretched, so dE/d ln V is 0.21 eV and dE/dP is −2.2 meV per GPa.", "The gap stays direct, so the least direct gap has nearly the same slope.", "A slope of under 1 eV in the volume is within the method's error, so even its sign is unsure.", "The remaining notes are on the crystal's structure and ground state.", "The crystal lies 14 meV per atom above another structure of this formula, one from the Materials Project in space group Cmcm."]}, "run_times": {"this_property": ["r²SCAN relaxation in a fixed cell, 5 runs (24 atoms, 147 k-points): from 31 s (2 steps) to 75 s (5 steps) on 4 vCPUs, summing to 4.7 min.", "r²SCAN relaxation in a fixed cell, 2 runs (24 atoms, 147 k-points): 14 s (2 steps) and 24 s (4 steps) on 16 vCPUs (AMD EPYC).", "r²SCAN single point with band energies, 3 runs (24 atoms, 36 k-points, bands at 58 k-points): 10 to 12 s each on 16 vCPUs (AMD EPYC), summing to 33 s.", "Together these used 38 vCPU-minutes."]}}